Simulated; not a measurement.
{"material": "Lu2CoGa8", "space_group": "P4/mmm (123)", "method": "Plane-wave PAW DFT in our DFT code, on a perfect, fully ordered crystal, which may really be disordered, or stable only at another pressure or temperature. The main method, r²SCAN, relaxed it at 0 K within its space group, and searched its primitive cell for a lower electronic or magnetic state. Its Fermi surface is in r²SCAN, PBEsol, LAK (the meta-GGA of Lebeda, Aschebrock and Kümmel), HSE06 and r²SCAN with spin–orbit coupling, all from that structure and any moments, with no further search. Spin–orbit coupling is left out unless it's named. The interpolated bands were cut into sheets at a row of energies, for a thermal mean at 295 K, and Chambers's formula was summed over the electrons' semiclassical orbits on them, without magnetic breakdown. Except in any section on phonons, the scattering isn't calculated. Every state is assumed to have either the same mean free path λ or the same relaxation time, whose size then cancels from the weak-field Hall coefficient. In r²SCAN, PBEsol, LAK, HSE06 and r²SCAN with spin–orbit coupling the sheets are the program's coarser ones, since the run with the usual ones failed. The Hall tensors for assumed scattering in r²SCAN, PBEsol, LAK, HSE06 and r²SCAN with spin–orbit coupling, at 295 K, and any bands' parts of them, come instead from further runs, in which our own code summed the weak-field limit of Chambers's formula over the sheets' triangles, with no orbits. Those sheets were cut at the usual accuracy, though in r²SCAN, LAK, HSE06 and r²SCAN with spin–orbit coupling without the program's optional refinement.", "definitions": "The Hall tensor R is that of E = (R B) × J, and is negative for electrons. Its mean is a third of its trace. The Hall density is 1/|eR|, from that mean, and counts the carriers only for a single round pocket. ρλ is the resistivity times an equal path, and its mean is that of the mean conductivity. The Hall mobility is the size of the mean R over the mean resistivity, so in an anisotropic metal it mixes directions. It's left out where the anisotropy is extreme, or puts it above the mobility for every choice of axes. The ballistic conductance is per area of the named plane. x lies along a, y in the plane of a and b, and z at right angles to both.", "tests": "Our tests, as shares of a Hall tensor's largest component (or of 0.5e-10 m³/C, if that is more), for assumed scattering: in the main method, finer meshes and sheets moved about 4,000 metals' tensors at 0 K by a median 0.3%, about one in 100 by over 10%, and the worst by 56%. Our own sum over the triangles stands in for the orbits where the usual sheets failed, where ρλ differs over tenfold between directions, or where the tensors at 0 and 295 K lie very far apart. In PBEsol, VASP with BoltzTraP2 repeated 131 cells of up to 8 atoms within a median 2.5% for equal paths and 5% for equal times, though a tenth were over about 20% off, and the worst 73%. The finer settings moved the mean transverse magnetoresistance at 100 T nm by a median 0.3% of itself and up to 20%, where it's over 0.001%. HSE06's k-mesh is twice as coarse as the others', and neither it nor the phonons' meshes were tested.", "lab_check": "Our Hall coefficients missed their lab check, which was fixed beforehand for equal paths. In 15 nonmagnetic compounds at room temperature, two of them silicides and none an aluminide, the main method's differed from the measured ones by a median 59%, with one sign wrong, and 5 of 14 elements' signs were wrong too. For equal times the compounds' differed by 57%, with no sign wrong. With the phonons' own scattering they differed by 39%, with no sign wrong, in the 14 that gave a value. Most of the measurements are of films or were read off figures, and three doubtful ones were left out. Other studies of three of our worst misses, which we looked for only afterwards, differ from those used by up to tenfold and lie nearer to ours, so these figures may overstate our errors up to twofold.", "doubts": ["Some of these results are doubtful; see the notes after them."], "with_the_phonons'_scattering": "Its phonons weren't calculated, so its stability is unchecked too.", "Hall_coefficient_at_295_K_for_assumed_scattering_1e-10_m3_C": {"r²SCAN": {"equal_mean_free_paths": {"field along a": -2.56, "field along c": -3.27, "mean": -2.8}, "equal_relaxation_times": {"field along a": -1.14, "field along c": -3.4, "mean": -1.9}}, "PBEsol": {"equal_mean_free_paths": {"field along a": -2.06, "field along c": -3.31, "mean": -2.48}, "equal_relaxation_times": {"field along a": -1.25, "field along c": -3.27, "mean": -1.92}}, "LAK": {"equal_mean_free_paths": {"field along a": -2.56, "field along c": -2.92, "mean": -2.68}, "equal_relaxation_times": {"field along a": -0.812, "field along c": -3.6, "mean": -1.74}}, "HSE06": {"equal_mean_free_paths": {"field along a": -3.1, "field along c": -3.22, "mean": -3.14}, "equal_relaxation_times": {"field along a": -1.37, "field along c": -3.44, "mean": -2.06}}, "r²SCAN with spin–orbit coupling": {"equal_mean_free_paths": {"field along a": -2.28, "field along c": -3.41, "mean": -2.66}, "equal_relaxation_times": {"field along a": -0.793, "field along c": -3.5, "mean": -1.7}}}, "its_mean_for_equal_paths": {"sign": "All 5 methods with a value have it negative, though they share that assumption.", "range_across_methods_1e-10_m3_C": 0.66, "as_percent_of_their_mean_size": 24.0}, "from_that_mean": {"r²SCAN": {"sign": "as of electrons", "Hall_density_1e22_per_cm3": 2.23, "Hall_density_per_atom": 0.378, "Hall_mobility_for_each_nm_of_path_cm2_V_s": 2.01}, "PBEsol": {"sign": "as of electrons", "Hall_density_1e22_per_cm3": 2.52, "Hall_density_per_atom": 0.427, "Hall_mobility_for_each_nm_of_path_cm2_V_s": 1.85}, "LAK": {"sign": "as of electrons", "Hall_density_1e22_per_cm3": 2.33, "Hall_density_per_atom": 0.395, "Hall_mobility_for_each_nm_of_path_cm2_V_s": 1.82}, "HSE06": {"sign": "as of electrons", "Hall_density_1e22_per_cm3": 1.99, "Hall_density_per_atom": 0.336, "Hall_mobility_for_each_nm_of_path_cm2_V_s": 2.25}, "r²SCAN with spin–orbit coupling": {"sign": "as of electrons", "Hall_density_1e22_per_cm3": 2.35, "Hall_density_per_atom": 0.398, "Hall_mobility_for_each_nm_of_path_cm2_V_s": 1.88}}, "by_band_in_r²SCAN_for_equal_paths": {"about": "The bands near the Fermi level, upwards in energy, but for those with next to no part. Two that a screw axis sticks together on a face of the zone count as one.", "bands": [{"percent_of_the_conductivity": 5.9, "part_of_the_mean_Hall_coefficient_1e-10_m3_C": 1.49}, {"percent_of_the_conductivity": 47.4, "part_of_the_mean_Hall_coefficient_1e-10_m3_C": -2.2}, {"percent_of_the_conductivity": 20.8, "part_of_the_mean_Hall_coefficient_1e-10_m3_C": -1.48}, {"percent_of_the_conductivity": 15.9, "part_of_the_mean_Hall_coefficient_1e-10_m3_C": -0.362}, {"percent_of_the_conductivity": 10.0, "part_of_the_mean_Hall_coefficient_1e-10_m3_C": -0.237}]}, "magnetoresistance": {"about": "The rise of the resistivity in a field, in % and to no finer than 0.001, for equal paths. It depends only on the field times the path. A mean is over fields and currents along x, y and z. These values have no lab check.", "transverse_mean": {"r²SCAN": {"100 T nm": 2.6, "1000 T nm": 54.0}, "PBEsol": {"100 T nm": 2.7, "1000 T nm": 56.0}, "LAK": {"100 T nm": 2.5, "1000 T nm": 50.0}, "HSE06": {"100 T nm": 2.6, "1000 T nm": 55.0}, "r²SCAN with spin–orbit coupling": {"100 T nm": 2.5, "1000 T nm": 53.0}}, "longitudinal_mean": {"r²SCAN": {"100 T nm": 1.2, "1000 T nm": 14.0}, "PBEsol": {"100 T nm": 1.2, "1000 T nm": 16.0}, "LAK": {"100 T nm": 1.1, "1000 T nm": 11.0}, "HSE06": {"100 T nm": 1.1, "1000 T nm": 11.0}, "r²SCAN with spin–orbit coupling": {"100 T nm": 1.1, "1000 T nm": 13.0}}, "in_r²SCAN_at_100_T_nm": {"field along x": {"current along x": 1.1, "current along y": 2.1, "current along z": 4.1}, "field along y": {"current along x": 2.1, "current along y": 1.1, "current along z": 4.1}, "field along z": {"current along x": 1.6, "current along y": 1.6, "current along z": 1.3}}}, "Fermi_surface": {"r²SCAN": {"rho_lambda_1e-16_ohm_m2": {"along a": 11.1, "along c": 28.2, "mean": 13.9}, "mean_speed_1e5_m_s": 7.83, "ballistic_conductance_1e15_S_m2": {"(001)": 0.34, "(100)": 0.601, "(110)": 0.631, "(101)": 0.581, "(111)": 0.615}}, "PBEsol": {"rho_lambda_1e-16_ohm_m2": {"along a": 10.7, "along c": 27.5, "mean": 13.4}, "mean_speed_1e5_m_s": 7.45, "ballistic_conductance_1e15_S_m2": {"(001)": 0.353, "(100)": 0.624, "(110)": 0.658, "(101)": 0.604, "(111)": 0.641}}, "LAK": {"rho_lambda_1e-16_ohm_m2": {"along a": 11.8, "along c": 29.4, "mean": 14.7}, "mean_speed_1e5_m_s": 7.99, "ballistic_conductance_1e15_S_m2": {"(001)": 0.317, "(100)": 0.567, "(110)": 0.593, "(101)": 0.548, "(111)": 0.58}}, "HSE06": {"rho_lambda_1e-16_ohm_m2": {"along a": 11.2, "along c": 27.6, "mean": 14.0}, "mean_speed_1e5_m_s": 9.01, "ballistic_conductance_1e15_S_m2": {"(001)": 0.351, "(100)": 0.6, "(110)": 0.626, "(101)": 0.579, "(111)": 0.611}}, "r²SCAN with spin–orbit coupling": {"rho_lambda_1e-16_ohm_m2": {"along a": 11.3, "along c": 28.3, "mean": 14.1}, "mean_speed_1e5_m_s": 7.72, "ballistic_conductance_1e15_S_m2": {"(001)": 0.337, "(100)": 0.592, "(110)": 0.622, "(101)": 0.573, "(111)": 0.607}}}, "at_0_K": {"Hall_coefficient_1e-10_m3_C": {"r²SCAN": {"equal_mean_free_paths": {"field along a": -2.52, "field along c": -3.44, "mean": -2.83}, "equal_relaxation_times": {"field along a": -1.15, "field along c": -3.4, "mean": -1.9}}}, "largest_change_of_a_component_with_finer_meshes_and_sheets_in_r²SCAN": {"equal_mean_free_paths": {"1e-10_m3_C": 0.003, "percent_of_the_largest_component": 0.1}, "equal_relaxation_times": {"1e-10_m3_C": 0.006, "percent_of_the_largest_component": 0.2}}}, "copper_calculated_likewise": {"Hall_coefficient_at_295_K_1e-10_m3_C": {"with_the_phonons'_scattering": {"r²SCAN": -0.399, "PBEsol": -0.389, "RPBE": -0.477}, "equal_mean_free_paths": {"r²SCAN": -0.357, "PBEsol": -0.358, "LAK": -0.35, "HSE06": -0.375}, "equal_relaxation_times": {"r²SCAN": -0.452, "PBEsol": -0.453, "LAK": -0.444, "HSE06": -0.472}}, "transverse_magnetoresistance_at_100_T_nm_percent": {"r²SCAN": 0.027, "PBEsol": 0.027, "LAK": 0.027, "HSE06": 0.028}}, "structure_in_r²SCAN": {"conventional_cell": {"lengths_A": [4.1449, 4.1449, 10.8378], "angles_deg": [90.0, 90.0, 90.0]}, "primitive_vectors_A": [[4.1449, 0.0, 0.0], [0.0, 4.1449, 0.0], [0.0, 0.0, 10.8378]], "fractional_sites": [["Lu", 0.0, 0.0, 0.3071], ["Lu", 0.0, 0.0, 0.6929], ["Co", 0.0, 0.0, 0.0], ["Ga", 0.0, 0.5, 0.5], ["Ga", 0.5, 0.0, 0.5], ["Ga", 0.5, 0.5, 0.3039], ["Ga", 0.5, 0.5, 0.6961], ["Ga", 0.0, 0.5, 0.118], ["Ga", 0.5, 0.0, 0.118], ["Ga", 0.0, 0.5, 0.882], ["Ga", 0.5, 0.0, 0.882]]}, "notes_on_the_results": {"doubts": ["In r²SCAN its ρλ differs 2.5-fold between directions, so a polycrystal's Hall coefficient can lie far from this mean."]}, "run_times": ["r²SCAN relaxation of the crystal, with a search for lower electronic states, in our DFT code (11 atoms): 179 s on 32 vCPUs (AMD EPYC 9755).", "r²SCAN Fermi sheets at 295 K, with their orbits in a magnetic field, in our DFT code, in which at least one calculation stopped for want of memory: 45 s on 16 vCPUs (AMD EPYC).", "r²SCAN Fermi sheets at 295 K, with their orbits in a magnetic field, in our DFT code (11 atoms): 106 s on 16 vCPUs (Intel Xeon).", "r²SCAN Fermi sheets at 0 K, with their orbits in a magnetic field, in our DFT code, 2 runs (11 atoms): 68 to 72 s each on 16 vCPUs (AMD EPYC, Intel Xeon).", "PBEsol Fermi sheets at 295 K, with their orbits in a magnetic field, in our DFT code, in which at least one calculation stopped for want of memory: 59 s on 16 vCPUs (AMD EPYC).", "PBEsol Fermi sheets at 295 K, with their orbits in a magnetic field, in our DFT code (11 atoms): 32 s on 16 vCPUs (AMD EPYC).", "LAK Fermi sheets at 295 K, with their orbits in a magnetic field, in our DFT code, in which at least one calculation stopped for want of memory: 48 s on 16 vCPUs (AMD EPYC).", "LAK Fermi sheets at 295 K, with their orbits in a magnetic field, in our DFT code (11 atoms): 44 s on 16 vCPUs (AMD EPYC).", "HSE06 Fermi sheets at 295 K, with their orbits in a magnetic field, in our DFT code, in which at least one calculation stopped for want of memory: 142 s on 16 vCPUs (Intel Xeon).", "HSE06 Fermi sheets at 295 K, with their orbits in a magnetic field, in our DFT code (11 atoms): 127 s on 16 vCPUs (Intel Xeon).", "r²SCAN with spin–orbit coupling Fermi sheets at 295 K, with their orbits in a magnetic field, in our DFT code, in which at least one calculation stopped for want of memory: 372 s on 16 vCPUs (Intel Xeon).", "r²SCAN with spin–orbit coupling Fermi sheets at 295 K, with their orbits in a magnetic field, in our DFT code (11 atoms): 369 s on 16 vCPUs (Intel Xeon).", "r²SCAN Fermi sheets at 295 K, for the sum over their triangles, in our DFT code (11 atoms): 62 s on 16 vCPUs (Intel Xeon).", "PBEsol Fermi sheets at 295 K, for the sum over their triangles, in our DFT code, 2 runs (11 atoms): 45 to 206 s each on 16 vCPUs (AMD EPYC, Intel Xeon).", "LAK Fermi sheets at 295 K, for the sum over their triangles, in our DFT code (11 atoms): 59 s on 16 vCPUs (AMD EPYC).", "HSE06 Fermi sheets at 295 K, for the sum over their triangles, in our DFT code (11 atoms): 76 s on 16 vCPUs (AMD EPYC).", "r²SCAN with spin–orbit coupling Fermi sheets at 295 K, for the sum over their triangles, in our DFT code (11 atoms): 146 s on 16 vCPUs (Intel Xeon)."]}